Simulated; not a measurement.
{"reaction": "W(OMe)6 + H2O → W(OH)(OMe)5 + MeOH", "what": "Exchange of OMe in hexamethoxotungsten with H2O, in the gas", "ligands": {"OMe": "methoxo", "OH": "hydroxo"}, "about": "Each species is calculated as one uncharged molecule in vacuum, in its lowest form found, whatever its form in a real solid, liquid or vapour. Molecules are chosen to fill series, and some have never been made.", "series": ["Exchange of X in WX6 with H2O, in the gas"], "method": {"program": "The DFT code, in Gaussian basis sets, with all electrons and scalar relativity (X2C).", "structures": "Shapes, conformers and spins were searched with the learned potential OrbMol-v2. The lowest few of each spin were then relaxed in PBE0-D3(BJ), which also gave the harmonic vibrations. That used x2c-TZVPPall on C and H, and the energies' basis on other atoms.", "energies": "Single points on those structures, each with a search for lower electronic states, in x2c-TZVPPall (quadruple zeta from K on) with added diffuse functions, and with no counterpoise correction. Open shells are unrestricted, and so is a singlet where that lowers it. Each species has the spin that is lowest in ωB97M-V, which is the main method. ωB97M(2) is a double hybrid.", "CCSD(T)": "On restricted Hartree–Fock orbitals, in x2c-TZVPPall, plus MP2's change on going to x2c-QZVPPall with added diffuse functions. Hf to Hg instead have cc-pwCVTZ-PP and cc-pwCVQZ-PP, with core potentials. The valence is correlated, with any shells just under it, and the rest is frozen. It isn't extrapolated to a complete basis.", "thermal_terms": "An ideal gas at 1 bar, of rigid rotors with PBE0-D3(BJ)'s unscaled harmonic vibrations. The entropy of modes under about 100 cm⁻¹ is damped by Grimme's formula. Only one conformer counts, so entropies and free energies of floppy molecules are rough. All the methods share these terms, and the spin–orbit shift.", "charges_and_bond_orders": "Intrinsic charges and spin populations come from the DFT code's own form of intrinsic atomic orbitals, and bond orders are Wiberg–Mayer indices in similar orbitals.", "spin_orbit_coupling": "Its shift is that of self-consistent two-component PBE0, in a triple-zeta basis with spin–orbit core potentials on heavy atoms. A light degenerate radical has its first-order lowering instead, and a free F, Cl or Br atom has its hydride's shift plus that lowering (an atom's from the DFT code's built-in PBE atom)."}, "check_against_measurements": "This reaction counts as unchecked, as the check had too few cases like it. On 30 measured exchange enthalpies (nearly all the mean, per ligand, of replacing all of a centre's halides, methyls or hydrides with HF or water), ωB97M-V is off by a mean of 5 kJ/mol (11%), and passes the marks that were set beforehand.", "check_of_the_search": "Of 139 random reactions that were searched again, with 2.5 times the effort and other random starts, 0 of 263 species and 2 of 32 saddles came out over 4 kJ/mol lower. The largest fall in a barrier was 41 kJ/mol (13%). The reaction enthalpies moved by a mean of 0.1 kJ/mol (0.04%). That leaves out 1 whose repeat hadn't ended.", "products_less_reactants": {"enthalpy_at_298_K_kJ_per_mol": {"ωB97M-V": 14.9, "PBE0-D3(BJ)": 12.7, "r²SCAN-D4": 14.4, "ωB97M(2)": 18.5, "CCSD(T)": 18.9}, "agreement": "The 5 values agree on its sign. They span 6 kJ/mol, or 42% of ωB97M-V's.", "its_parts_kJ_per_mol": {"ωB97M-V electronic energy": 13.8, "spin–orbit shift": 0.2, "PBE0-D3(BJ) zero-point energy": 3.7, "heating to 298 K": -2.8}, "PBE0-D3(BJ)_entropy_at_298_K_J_per_mol_K": 27, "ωB97M-V_Gibbs_energy_at_1_bar_kJ_per_mol": {"298 K": 7, "500 K": 0, "700 K": -7}, "D3(BJ)_dispersion's_part_of_PBE0's_value_kJ_per_mol": 6.9}, "barrier": {"path": "One step, in the reactant's spin, in which one molecule of the co-reactant binds to the centre, and passes a hydrogen to the leaving ligand's donor atom. No other mechanism was searched, and one may be faster. Any complex of the two reactants isn't calculated here. Where a Lewis acid meets a base such as NH3 or H2O, the barrier from their complex can be higher by 100 kJ/mol or more.", "search": "It's the lowest found in 48 tries with the learned potential OrbMol-v2, refined in PBE0-D3(BJ). Only the potential's own saddle, which lies close by, was followed downhill to both sides.", "check_against_measurements": "This kind of step is unchecked, as the check had no such case. A check on 9 measured activation energies (of β-hydride elimination from alkyls of B, Al and Ga, and of the decay of SiH4, Si2H6 and GeH4) missed its marks, as only 5 gave a saddle in PBE0. With ωB97M-V added for such saddles, 9 of the same cases give one, and ωB97M-V is off by a mean of 10 kJ/mol (6.3%), and most on Si2H6, whose saddle lies under its products. Its changes between like molecules are 83% off, and too few are clear for a verdict.", "from_the_separate_reactants_to_the_saddle_without_tunnelling": {"enthalpy_at_298_K_kJ_per_mol": {"ωB97M-V": 55.2, "PBE0-D3(BJ)": 57.0, "r²SCAN-D4": 47.1, "ωB97M(2)": 55.0, "CCSD(T)": 59.7}, "agreement": "The 5 values agree on its sign. They span 13 kJ/mol, or 23% of ωB97M-V's.", "its_parts_kJ_per_mol": {"ωB97M-V electronic energy": 58.6, "spin–orbit shift": 0.0, "PBE0-D3(BJ) zero-point energy": 6.1, "heating to 298 K": -9.5}, "PBE0-D3(BJ)_entropy_at_298_K_J_per_mol_K": -189, "ωB97M-V_Gibbs_energy_at_1_bar_kJ_per_mol": {"298 K": 112, "500 K": 147, "700 K": 182}, "D3(BJ)_dispersion's_part_of_PBE0's_value_kJ_per_mol": -13.7}, "saddle_in_PBE0-D3(BJ)": {"imaginary_wavenumber_cm⁻¹": 705, "breaking": [{"bond": "O–H", "length_Å": 1.161, "order": 0.44}, {"bond": "W–O", "length_Å": 2.191, "order": 0.42}], "forming": [{"bond": "O–H", "length_Å": 1.215, "order": 0.39}, {"bond": "W–O", "length_Å": 2.215, "order": 0.39}], "moving_hydrogen's_intrinsic_charge_e": 0.38, "centre's_intrinsic_charge_e": 2.02, "atoms_Å": "W 0.000 0.000 0.000; C 2.465 -1.541 -0.744; O 1.262 -1.447 -0.042; H 2.323 -1.341 -1.813; H 3.199 -0.827 -0.363; H 2.849 -2.557 -0.624; C -0.641 -2.032 -2.167; O -0.546 -0.730 -1.690; H 0.121 -2.683 -1.724; H -1.634 -2.450 -1.956; H -0.506 -2.027 -3.252; C 1.941 2.218 0.241; O 1.664 0.919 -0.197; H 2.001 2.226 1.335; H 2.903 2.527 -0.173; H 1.168 2.931 -0.059; C -0.287 2.114 -2.051; O -0.631 1.612 -0.795; H -0.686 3.128 -2.142; H -0.723 1.485 -2.834; H 0.798 2.142 -2.199; C -0.732 0.353 2.955; O 0.014 0.518 1.787; H -1.756 0.701 2.797; H -0.263 0.933 3.752; H -0.754 -0.702 3.236; C -3.119 0.400 -0.536; O -2.154 0.018 0.403; H -3.083 1.479 -0.690; H -4.108 0.134 -0.153; H -2.966 -0.088 -1.504; O -0.955 -1.770 0.928; H -1.893 -1.141 0.661; H -0.757 -2.557 0.421"}}, "rates": {"method": "Transition-state theory for this one path, with no tunnelling or recrossing, for a free precursor molecule in 100 Pa of the co-reactant. It's capped where the step or its reverse would outrun the collisions of hard spheres 5 Å across. Where the two bind by over about 90 kJ/mol, most of the precursor can be held as their complex, and reacts more slowly than this. It's the forward rate alone, in the high-pressure limit, so a small molecule at a reactor's pressure can be far slower, and a surface far faster. The rates aren't checked against measurements, and an error of 10 kJ/mol changes one 8-fold at 300 °C. The methods share their entropies, whose error can be tenfold too, and isn't in the spread.", "200 °C": {"log10_of_the_rate_per_s": {"ωB97M-V": -5.7, "PBE0-D3(BJ)": -5.9, "r²SCAN-D4": -4.8, "ωB97M(2)": -5.7, "CCSD(T)": -6.2}, "spread_across_methods_in_powers_of_ten": 1.4, "in_ωB97M-V": {"set_by": "the saddle", "ΔH_kJ_per_mol": 54, "log10_of_the_prefactor_of_exp(−ΔH/RT)_per_s": 0.3}}, "300 °C": {"log10_of_the_rate_per_s": {"ωB97M-V": -4.5, "PBE0-D3(BJ)": -4.7, "r²SCAN-D4": -3.8, "ωB97M(2)": -4.5, "CCSD(T)": -4.9}, "spread_across_methods_in_powers_of_ten": 1.2, "in_ωB97M-V": {"set_by": "the saddle", "ΔH_kJ_per_mol": 55, "log10_of_the_prefactor_of_exp(−ΔH/RT)_per_s": 0.5}}, "400 °C": {"log10_of_the_rate_per_s": {"ωB97M-V": -3.6, "PBE0-D3(BJ)": -3.7, "r²SCAN-D4": -3.0, "ωB97M(2)": -3.6, "CCSD(T)": -4.0}, "spread_across_methods_in_powers_of_ten": 1.0, "in_ωB97M-V": {"set_by": "the saddle", "ΔH_kJ_per_mol": 55, "log10_of_the_prefactor_of_exp(−ΔH/RT)_per_s": 0.7}}}, "species": [{"species": "W(OMe)6", "name": "hexamethoxotungsten", "formula": "C6H18O6W", "spin": "singlet", "starts_relaxed": {"by the learned potential": 48, "by DFT, until clearly higher": 2}, "in_PBE0-D3(BJ)": {"bonds_to_the_centre": [{"ligand": "OMe", "count": 4, "distances_Å": {"W–O": 1.906}, "bond_order": 0.82, "relaxed_force_constant_N_per_m": 315, "ligand's_intrinsic_charge_e": -0.35}, {"ligand": "OMe", "count": 2, "distances_Å": {"W–O": 1.887}, "bond_order": 0.89, "relaxed_force_constant_N_per_m": 340, "ligand's_intrinsic_charge_e": -0.31}], "angles_degrees": {"O–W–O": [84, 86, 87, 88, 90, 100, 101, 168, 170]}, "centre's_charge_e": {"intrinsic": 2.02, "Bader": 3.21}, "dipole_moment_D": 0.23, "highest_filled_level_eV": -7.51, "orbital_gap_eV": 5.98, "zero_point_energy_kJ_per_mol": 663.2, "entropy_at_298_K_J_per_mol_K": 613, "strongest_harmonic_infrared_bands_[cm⁻¹,km/mol]": [[555, 754], [1129, 534], [1145, 424], [1185, 354], [3009, 284]], "atoms_Å": "W 0.000 0.000 0.000; C 2.023 -2.028 0.832; O 0.825 -1.708 0.193; H 2.855 -1.489 0.365; H 1.993 -1.752 1.892; H 2.202 -3.103 0.746; C -0.534 -1.896 -2.320; O -0.451 -0.643 -1.716; H 0.292 -2.533 -1.992; H -1.476 -2.388 -2.053; H -0.499 -1.771 -3.404; C 2.338 1.880 0.137; O 1.727 0.724 -0.344; H 2.585 1.753 1.197; H 3.256 2.070 -0.424; H 1.676 2.747 0.048; C -0.472 2.399 -1.749; O -0.673 1.689 -0.566; H -0.866 3.412 -1.640; H -0.991 1.899 -2.574; H 0.592 2.452 -2.006; C -0.290 0.006 3.030; O 0.323 0.350 1.827; H -1.377 0.060 2.932; H 0.047 0.692 3.810; H -0.020 -1.015 3.320; C -2.978 -0.162 -0.007; O -1.755 -0.426 0.611; H -3.107 0.918 -0.140; H -3.789 -0.543 0.618; H -3.032 -0.633 -0.994"}}, {"species": "H2O", "name": "water", "formula": "H2O", "smiles": "O", "spin": "singlet"}, {"species": "W(OH)(OMe)5", "name": "hydroxopentamethoxotungsten", "formula": "C5H16O6W", "spin": "singlet", "starts_relaxed": {"by the learned potential": 52, "by DFT, until clearly higher": 3}, "in_PBE0-D3(BJ)": {"bonds_to_the_centre": [{"ligand": "OH", "count": 1, "distances_Å": {"W–O": 1.953}, "bond_order": 0.76, "relaxed_force_constant_N_per_m": 278, "ligand's_intrinsic_charge_e": -0.43}, {"ligand": "OMe", "count": 2, "distances_Å": {"W–O": 1.864}, "bond_order": 0.94, "relaxed_force_constant_N_per_m": 403, "ligand's_intrinsic_charge_e": -0.27}, {"ligand": "OMe", "count": 2, "distances_Å": {"W–O": 1.909}, "bond_order": 0.83, "relaxed_force_constant_N_per_m": 304, "ligand's_intrinsic_charge_e": -0.35}, {"ligand": "OMe", "count": 1, "distances_Å": {"W–O": 1.897}, "bond_order": 0.85, "relaxed_force_constant_N_per_m": 315, "ligand's_intrinsic_charge_e": -0.34}], "angles_degrees": {"O–W–O": [83, 86, 87, 89, 91, 95, 96, 97, 168, 173, 175]}, "centre's_charge_e": {"intrinsic": 2.02, "Bader": 3.22}, "dipole_moment_D": 1.33, "highest_filled_level_eV": -7.58, "orbital_gap_eV": 6.05, "zero_point_energy_kJ_per_mol": 588.4, "entropy_at_298_K_J_per_mol_K": 591, "strongest_harmonic_infrared_bands_[cm⁻¹,km/mol]": [[553, 502], [1140, 272], [1149, 292], [1162, 271], [1187, 726]], "atoms_Å": "W 0.000 0.000 0.000; O 0.482 -1.891 0.089; H 1.187 -2.161 0.677; C -0.951 2.696 1.066; O -0.583 1.767 0.098; H -0.071 3.256 1.397; H -1.679 3.394 0.647; H -1.389 2.177 1.925; C -0.674 -1.125 2.727; O -0.879 -0.239 1.677; H -0.667 -2.159 2.365; H -1.471 -1.015 3.466; H 0.287 -0.920 3.214; C -1.988 -1.863 -1.414; O -1.413 -0.653 -1.032; H -2.926 -2.007 -0.869; H -2.202 -1.852 -2.485; H -1.309 -2.688 -1.182; C 1.108 -0.549 -2.736; O 1.023 0.226 -1.581; H 0.154 -0.539 -3.275; H 1.347 -1.587 -2.478; H 1.889 -0.153 -3.389; C 2.938 -0.013 0.673; O 1.619 0.324 0.947; H 3.599 0.540 1.346; H 3.118 -1.085 0.830; H 3.189 0.227 -0.365"}}, {"species": "MeOH", "name": "methanol", "formula": "CH4O", "smiles": "CO", "spin": "singlet"}], "run_times": ["search over shapes, conformers and spins, with the learned potential OrbMol-v2, 4 runs (3 to 31 atoms): 13 to 799 s each on 4 vCPUs (AMD EPYC).", "PBE0-D3(BJ) relaxations and vibrations, in the DFT code, 2 runs (28 to 31 atoms): 629 to 1,145 s each on 16 vCPUs (AMD EPYC).", "single points in four functionals, with PBE0's charges and bond orders, in the DFT code, 3 runs (28 to 34 atoms): 206 to 338 s each on 16 vCPUs (AMD EPYC).", "PBE0-D3(BJ) relaxations and vibrations, in the DFT code, 2 runs (3 to 6 atoms): 7 to 16 s each on 4 vCPUs (AMD EPYC).", "single points in four functionals, with PBE0's charges and bond orders, in the DFT code, 2 runs (3 to 6 atoms): 13 to 20 s each on 4 vCPUs (AMD EPYC).", "PBE0 single points without and with spin–orbit coupling, in the DFT code, 2 runs (31 to 34 atoms): 32 to 41 s each on 16 vCPUs (AMD EPYC).", "CCSD(T) in a triple-zeta basis, and MP2 in a quadruple-zeta one, in the DFT code (31 atoms): 97 s on one H100.", "PBE0 single points without and with spin–orbit coupling, in the DFT code, 2 runs (3 to 6 atoms): 3 to 7 s each on 4 vCPUs (AMD EPYC).", "CCSD(T) in a triple-zeta basis, and MP2 in a quadruple-zeta one, in the DFT code, 2 runs (3 to 6 atoms): 3 to 5 s each on 4 vCPUs (AMD EPYC).", "PBE0 single points without and with spin–orbit coupling, in the DFT code (28 atoms): 58 s on 8 vCPUs (AMD EPYC).", "CCSD(T) in a triple-zeta basis, and MP2 in a quadruple-zeta one, in the DFT code, 2 runs (28 to 34 atoms): 77 to 101 s each on one H200.", "search for the saddle point, with the learned potential OrbMol-v2 (34 atoms): 1,170 s on 4 vCPUs (AMD EPYC).", "PBE0-D3(BJ) saddle search and vibrations, in the DFT code (34 atoms): 460 s on 16 vCPUs (AMD EPYC)."]}